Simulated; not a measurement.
{"formula": "La2O3", "space_group": "P-3m1", "property": "relaxed structure and ground state", "method": {"name": "optB88-vdW", "program": "VASP 6.6.1", "in_general": "The crystal is relaxed with density functional theory in VASP, a plane-wave PAW code, using optB88-vdW, a nonlocal van der Waals functional, with spin. DFT starts from a learned potential's guess (PET-MAD or PET-OMat) where that lies near the starting structure, and from the starting structure too where the guess goes far. A few collinear magnetic orders are tried wherever a moment survives, and the relaxation keeps the starting symmetry unless such an order lowers it. All this is at 0 K, for perfectly ordered crystals, without zero-point energy, spin–orbit coupling or a Hubbard U. VASP gives the energies, forces and stresses, and our own optimiser moves the atoms and the cell, with the stress corrected for the finite cutoff."}, "values": {"volume_Å3_per_atom": 16.46, "density_g_per_cm3": 6.58, "formation_energy_eV_per_atom": -3.7, "band_gap_eV": 3.83, "least_direct_gap_eV": 3.94, "magnetic_order": "none"}, "structure": {"cell": {"a": 3.937, "c": 6.131}, "sites": [["La", "2d", "1/3", "2/3", 0.2458], ["O", "1a", 0, 0, 0], ["O", "2d", "1/3", "2/3", 0.646]], "relaxed_in": "optB88-vdW", "starting_structure": "a calculated one from the Materials Project", "before_relaxation": {"space_group": "P-3m1", "cell": {"a": 3.931, "c": 6.112}, "sites": [["La", "2d", "1/3", "2/3", 0.2462], ["O", "1a", 0, 0, 0], ["O", "2d", "1/3", "2/3", 0.6459]]}}, "notes_on_the_results": {"notes": ["Relaxed La₂O₃: space group P-3m1, 5 atoms in the primitive cell, 16.46 Å³ per atom, 6.58 g/cm³", "Neighbours: La has 7 O (3 at 2.37, 1 at 2.45 and 3 at 2.73 Å). O1 has 6 La at 2.73 Å. O2 has 4 La (3 at 2.37 and 1 at 2.45 Å). The shortest La–La distance is 3.77 Å.", "Formation energy: −3.700 eV per atom, from double hcp La (space group P6_3/mmc) and O₂ molecules.", "Magnetism: no moments survive from a start with parallel spins.", "Band gap (optB88-vdW): 3.83 eV, indirect, from L to M. The least direct gap is 3.94 eV, at K."]}, "run_times": {"this_calculation": ["VASP, optB88-vdW single point, 2 runs (5 atoms): 29 s (288 k-points) and 30 s (75 k-points, spin-polarised, light settings) on 16 vCPUs.", "The learned potential PET-OMat, finite-difference Hessian to precondition DFT's relaxation (5 atoms): 7 s on 4 vCPUs (AMD EPYC).", "VASP, optB88-vdW relaxation (5 atoms, 75 k-points, 3 steps): 50 s on 16 vCPUs (AMD EPYC).", "VASP, optB88-vdW single point with band energies (5 atoms, 144 k-points, bands at 204 k-points): 79 s on 16 vCPUs (AMD EPYC).", "Together these used 51 vCPU-minutes."]}}